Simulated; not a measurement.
{"formula": "La6ZnN2", "space_group": "I4/mmm", "property": "optical response and colour of a metal", "method": {"name": "r²SCAN+rVV10", "program": "dft", "known_error": "In our tests on 21 metals, its reflectance near 633 nm missed the measured one by 4 percentage points in the median, but by 19 to 28 in copper, TiN and AuAl₂, and in an earlier test by 38 in VN."}, "notes": ["The spectrum is that of independent particles, without local fields or spin–orbit coupling. The free electrons' damping isn't calculated, but taken as 0.1 eV. The transitions between bands are smeared by 0.1 eV, and their lifetimes, which would smooth peaks and dips, are left out.", "A reflectance is a flat surface's at normal incidence, and the colour is that of its mirror reflection in daylight. They and ε are means over polarisations. The film is free-standing and has that mean ε, and the sunlight is AM1.5G. The sphere is far smaller than the wavelength, and a value for a range is a mean over photon energy.", "These are the figures of the magnetic order that is given, and can change much with that order. The plasma energy and colour can be far off if the moments are false. r²SCAN+rVV10 misplaces the f levels of La, so the transitions from or to them are unreliable.", "The lowest plasmon is taken as the first energy at which ε₁ rises through zero with an ε₂ under 2, or under 5 if that zero is sharp. The strongest peak of energy loss can lie far higher. Over 8 eV ε₁ often grazes zero, so the plasmon can be many eV wide, and another zero could have counted. Its energy hasn't been tested against measurement."], "caution": "The crystal's structure or ground state is in some doubt; see the notes after the results.", "structure": {"cell": {"a": 5.353, "c": 16.43}, "sites": [["La", "4e", 0, 0, 0.2472], ["La", "8g", 0, 0.5, 0.1044], ["Zn", "2a", 0, 0, 0], ["N", "4d", 0, 0.5, 0.25]], "relaxed_in": "r²SCAN+rVV10", "starting_structure": "a calculated one from the Alexandria database"}, "values": {"unscreened_plasma_energy_of_free_electrons_eV": 3.66, "least_unscreened_plasma_energy_over_polarisations_eV": 3.05, "polarisation_of_plasmon_and_onset": "across c", "lowest_plasmon_eV": 11.13, "interband_onset_eV": null, "reflectance_percent": {"450 nm": 49, "550 nm": 60, "633 nm": 67, "650 nm": 68}, "permittivity_at_633_nm": {"ε1": -10, "ε2": 12}, "interband_ε2": {"0.5 eV": 88, "0.75 eV": 48, "1 eV": 30, "1.25 eV": 26, "1.5 eV": 24, "2 eV": 11, "3 eV": 6.4, "5 eV": 5.9}, "plasmonic_quality_−ε1/ε2_at_633_nm": 0.86, "colour_CIELAB": {"L*": 82, "a*": 1, "b*": 10, "C*": 10}, "sunlight_absorbed_by_an_opaque_piece_percent": 35, "daylight_through_a_10_nm_film_percent": 37, "width_of_hyperbolic_range_eV": 0.0, "absorption_of_a_small_sphere_in_water_um2_per_um3": {"400 to 700 nm": 29, "700 to 1350 nm": 5.0}, "mean_interband_ε2_from_800_to_2500_nm": 39}, "ground_state": {"method": "r²SCAN+rVV10", "program": "dft", "energy_above_hull_meV_per_atom": 87, "magnetic_order": "ferromagnetic", "kind_of_order_is_decided_in_this_method": false}, "notes_on_the_results": {"notes": ["The free electrons' plasma energy is 3.66 eV (3.9 across c and 3.1 along c). The plasmon is given for light polarised across c, where the crystal conducts best. That polarisation's ε₁ first rises through zero at 4.25 eV, but with an ε₂ of 4.9 that is too damped to count as a plasmon. With such a loss a zero counts only if its width is under a fifth of its energy, and this one's width is 3.78 eV. The lowest zero that is sharp, or has little loss, is the plasmon at 11.13 eV.", "Up to 8 eV, the mean ε₂ of the transitions between bands has local peaks of 8.5 at 4.5 eV, 5.3 at 6.0 eV and 4.3 at 7.5 eV. For light polarised across c, the ε₂ of the transitions between bands is already over 1 at 0.3 eV, the lowest energy that is looked at, so no onset is given. A clear window, in which it stays under 1 just above the plasmon, is looked for only where the plasmon lies under 5 eV.", "At 633 nm, depending on the polarisation, it reflects 68% across c and 65% along c, a contrast of 3 points.", "The absorption of a small sphere of it in water has no strong, clear peak between 0.5 and 5 eV, but rises to 81 μm² per μm³ by 5 eV. The sphere's plasmon needs ε₁ near −3.5 and a small ε₂.", "From 3.18 eV to 4.24 eV, ε₁ is negative for one polarisation and positive for another, and that is the widest of several such stretches. But to count as hyperbolic it has to be larger in size than ε₂ in both, and no such range is 0.05 eV wide. Within that stretch it comes nearest at 3.48 eV, where ε is −1.8 + 5.1i across c and 1.7 + 6.6i along c.", "The remaining notes are on the crystal's structure and ground state.", "The magnetic order is undecided, since a rougher run with opposed spins, which are slight within the atomic spheres, ended near or below parallel spins and wasn't followed up. DFT often gives a metal weak moments that the real one lacks, so this one's may not be real."]}, "run_times": {"this_property": ["r²SCAN+rVV10 single point with independent-particle optics (9 atoms, 392 k-points, 196-point k-mesh for the optics, 184 bands, k·p interpolation between the k-points, spin-polarised): 77 s on 16 vCPUs (AMD EPYC)."]}}